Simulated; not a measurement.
{"series": "Ions by the loss of L from AlMeL (L neutral), in the gas", "what_changes": "the ligand L", "about": "These values are gathered from the members' own records, and the series may have further members that aren't given here. A pair of members is compared in the methods that have both. The methods disagree on it if two put it in opposite orders, each by more than any stated margin, and it's otherwise too close to tell if one is within that margin. Signs are counted likewise. A percentage is null where the mean size is within the margin. Agreement between methods doesn't show that they're right.", "quantities": [{"quantity": "the threshold at 0 K of dissociative ionisation, in eV", "methods_and_checks": ["A threshold is the least energy that an electron has to bring for the parts at rest, with no barrier or resonance calculated, and a negative one means that the step gives out energy. Single points in PySCF, in a triple-zeta basis with diffuse functions (quadruple zeta for CCSD(T)), on ωB97X-D3(BJ) structures, with a shared spin–orbit shift and, unless the value is vertical, zero-point energy. A member may never have been made. Each ion has the lowest form that any start reached. Other isomers weren't searched for, and may lie lower. The check that follows covers only the members that are marked as within it. On 16 measured thresholds of dissociative ionisation (of halomethanes, three hydrides and three carbonyls), ωB97M-V is off by a mean of 0.25 eV (2.1%), which passes the limit of 3% that was set beforehand, as do its trends."], "members": [{"member": "e⁻ + AlMe(PH3) → AlMe⁺ + PH3 + 2 e⁻ (L = PH3, phosphine)", "ωB97M-V": 7.82, "PBE0-D3(BJ)": 7.82, "r²SCAN-D4": 7.7, "B2GP-PLYP-D3(BJ)": 7.8, "CCSD(T)": 7.94}, {"member": "e⁻ + AlMe(AsH3) → AlMe⁺ + AsH3 + 2 e⁻ (L = AsH3, arsine)", "ωB97M-V": 7.8, "PBE0-D3(BJ)": 7.79, "r²SCAN-D4": 7.66, "B2GP-PLYP-D3(BJ)": 7.79, "CCSD(T)": 7.9}, {"member": "e⁻ + AlMe(NH3) → AlMe⁺ + NH3 + 2 e⁻ (L = NH3, ammine)", "ωB97M-V": 8.12, "PBE0-D3(BJ)": 8.11, "r²SCAN-D4": 8.04, "B2GP-PLYP-D3(BJ)": 8.07, "CCSD(T)": 8.26}, {"member": "e⁻ + AlMe(NMe3) → AlMe⁺ + NMe3 + 2 e⁻ (L = NMe3, trimethylamine)", "ωB97M-V": 8.26, "PBE0-D3(BJ)": 8.23, "r²SCAN-D4": 8.16, "B2GP-PLYP-D3(BJ)": 8.24, "CCSD(T)": 8.44}, {"member": "e⁻ + AlMe(OH2) → AlMe⁺ + H2O + 2 e⁻ (L = OH2, aqua)", "ωB97M-V": 8.02, "PBE0-D3(BJ)": 7.95, "r²SCAN-D4": 7.9, "B2GP-PLYP-D3(BJ)": 7.94, "CCSD(T)": 8.12}], "agreement": {"margin": 0.05, "all methods": {"on_each_member's_sign": {"agree": 5, "disagree": 0}, "on_each_pair's_order": {"agree": 9, "disagree": 0, "too_close_to_tell": 1}}, "PBE0-D3(BJ) against ωB97M-V": {"on_each_member's_sign": {"agree": 5, "disagree": 0}, "on_each_pair's_order": {"agree": 9, "disagree": 0, "too_close_to_tell": 1}, "mean_difference": -0.024, "mean_absolute_difference_as_percent_of_the_mean_size": 0.3, "mean_absolute_difference_in_changes_between_members_as_percent_of_their_mean_size": 13.1}, "r²SCAN-D4 against ωB97M-V": {"on_each_member's_sign": {"agree": 5, "disagree": 0}, "on_each_pair's_order": {"agree": 9, "disagree": 0, "too_close_to_tell": 1}, "mean_difference": -0.112, "mean_absolute_difference_as_percent_of_the_mean_size": 1.4, "mean_absolute_difference_in_changes_between_members_as_percent_of_their_mean_size": 11.5}, "B2GP-PLYP-D3(BJ) against ωB97M-V": {"on_each_member's_sign": {"agree": 5, "disagree": 0}, "on_each_pair's_order": {"agree": 9, "disagree": 0, "too_close_to_tell": 1}, "mean_difference": -0.036, "mean_absolute_difference_as_percent_of_the_mean_size": 0.4, "mean_absolute_difference_in_changes_between_members_as_percent_of_their_mean_size": 13.9}, "CCSD(T) against ωB97M-V": {"on_each_member's_sign": {"agree": 5, "disagree": 0}, "on_each_pair's_order": {"agree": 9, "disagree": 0, "too_close_to_tell": 1}, "mean_difference": 0.128, "mean_absolute_difference_as_percent_of_the_mean_size": 1.6, "mean_absolute_difference_in_changes_between_members_as_percent_of_their_mean_size": 16.4}}}]}